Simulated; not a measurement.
{"formula": "Sr2PdPt3Zn4", "space_group": "P-4m2", "property": "orbital make-up of the electronic states", "method": {"name": "r²SCAN, with Löwdin's projections of the states", "program": "our DFT code", "known_error": "In our tests on 61 crystals, our DFT code and VASP agreed within 0.05 eV on a centre and 1 point on a share nine times in ten, but another choice of orbitals often changes a share by 10 to 60% of itself, and typically moves a centre by 0.1 eV, or by 0.3 for an early metal's d and 0.7 for a metal's p."}, "notes": ["Our DFT code projects the states on free atoms' orbitals, made orthogonal by Löwdin's method, and our own script averages over energy, so counts and shares are approximate.", "A shell's centre is the mean energy of the middle 80% of its filled states, over all its element's atoms, and its marks are the means around their 10% and 90% points. Its count includes its share of the bonds, so a formally empty shell has one too.", "In our tests against measurement (in arXiv:1505.05245 and arXiv:2007.11150), r²SCAN put the d states of Zn and Cd 1.6 to 3.2 eV too high.", "Energies are from the Fermi level, and states are counted down to −12 eV, or −17 for Zn 3d. A shell may have gaps between its marks, so its centre is a mean and needn't be a level. Weight in a distant band can pull a mark far out, and the centre too.", "Densities of states are of both spins, and are converged to about 5%, except beside narrow peaks and in dips. Those at the Fermi level are averaged over about 0.1 eV, so beside a steep edge they take in its tail.", "The empty d shell of Sr is projected on for the shares, and not for the counts.", "The d shell of Sr is wide enough to take in part of the neighbours' states, so its weight at the Fermi level can be too high.", "These states are calculated without spin–orbit coupling, which would split Pt 5d."], "caution": "Some of these results are doubtful; see the notes after them.", "structure": {"cell": {"a": 4.305, "c": 10.487}, "sites": [["Sr", "2g", 0, 0.5, 0.2463], ["Pd", "1a", 0, 0, 0], ["Pt", "1b", 0.5, 0.5, 0], ["Pt", "2g", 0, 0.5, 0.6316], ["Zn", "1c", 0.5, 0.5, 0.5], ["Zn", "1d", 0, 0, 0.5], ["Zn", "2g", 0, 0.5, 0.8715]], "relaxed_in": "r²SCAN", "starting_structure": "a calculated one from the Alexandria database"}, "values": {"filled_shells": {"Pd 4d": {"electrons_per_atom": 9.6, "centre_eV": -2.97, "lower_mark_eV": -4.7, "upper_mark_eV": -1.9}, "Pt 5d": {"electrons_per_atom": 9.5, "centre_eV": -3.08, "lower_mark_eV": -4.9, "upper_mark_eV": -2.1}, "Zn 3d": {"electrons_per_atom": 10.0, "centre_eV": -7.28, "lower_mark_eV": -7.5, "upper_mark_eV": -6.8}}, "states_at_the_fermi_level_per_eV_per_atom": 0.31, "mean_states_per_eV_per_atom_in_ranges_from_the_fermi_level": {"−1.5 to 0 eV": 0.31, "−0.3 to 0 eV": 0.25, "0 to 0.3 eV": 0.31, "0 to 1.5 eV": 0.44}, "shares_at_the_fermi_level_percent": {"Sr 4d": 21, "Pt 5d": 15, "Pd 4d": 6, "Zn 3d": 1, "the rest": 57}, "states_at_the_fermi_level_per_eV_per_atom_of_its_element": {"Sr 4d": 0.32, "Pd 4d": 0.18, "Pt 5d": 0.15, "Zn 3d": 0.007}}, "ground_state": {"method": "r²SCAN", "program": "our DFT code", "energy_above_hull_meV_per_atom": 0, "magnetic_order": "none"}, "notes_on_the_results": {"notes": ["Within 1.5 eV of the Fermi level the density of states, per eV and atom and averaged over about 0.1 eV, is highest (0.54) at +1.25 eV. Within 1.5 eV of the Fermi level it is lowest (0.21) at −0.30 eV.", "The rest of the states lies in shells that aren't named, such as most elements' outer s, or in no orbital, as between the atoms. At the Fermi level it is so large that the named shells are a poor description. Most metals' empty p shells aren't projected on, so their neighbours' counts and shares take in part of that weight."]}, "run_times": {"this_property": ["Our DFT code, r²SCAN single point with density of states, 2 runs (10 atoms, 256 k-points, 1,575-point k-mesh for the density of states): 32 s each on 16 vCPUs (AMD EPYC).", "Of these, the runs added for the analysis of the shells (methods run: r²SCAN) used 8.5 vCPU-minutes.", "Of these, the runs added for the analysis of the Fermi level (methods run: r²SCAN) used 8.5 vCPU-minutes.", "A calculation may also rest on runs that weren't added for it."]}}